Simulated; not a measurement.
{"formula": "MgZnSi2O6", "space_group": "C2/c", "property": "spin–orbit splittings at the band edges", "method": {"name": "r²SCAN with spin–orbit coupling", "program": "dft", "known_error": "In our tests on 11 semiconductors with no atom heavier than tellurium, r²SCAN's split-off energies were typically 5% under the measured ones (in Carrier and Wei, arXiv:cond-mat/0403409), while its gaps are usually too narrow, and its spin splittings have had only one test against measurement (Sakano et al., arXiv:1205.3005)."}, "notes": ["The bands, and so the gap, were made self-consistent with spin–orbit coupling, with no atom moved.", "The crystal has an inversion, which with time reversal keeps every level twofold, so no band's spins are split.", "Coordinates of k are in the reciprocal axes of the conventional cell.", "The remaining notes are on the crystal's structure and ground state.", "The gap in r²SCAN is typically 20 to 30% too narrow, by our tests."], "structure": {"cell": {"a": 9.684, "b": 9.083, "c": 5.282, "beta": 110.6}, "sites": [["Mg", "4e", 0, 0.1005, 0.25], ["Zn", "4e", 0, 0.7614, 0.25], ["Si", "8f", 0.1971, 0.4144, 0.2306], ["O", "8f", 0.12, 0.2574, 0.1273], ["O", "8f", 0.1232, 0.0832, 0.65], ["O", "8f", 0.1425, 0.4733, 0.472]], "relaxed_in": "r²SCAN", "starting_structure": "a calculated one from the Alexandria database"}, "values": {"r²SCAN_gap_without_the_coupling_eV": 4.73, "r²SCAN_gap_with_the_coupling_eV": 4.73, "valence_top_at": "zone-boundary point k = (0.5, 0.5, −0.5)", "conduction_bottom_at": "Γ", "valence_spin_splitting_meV": 0, "valence_spin_splitting_coefficient_α_eV_Å": 0, "conduction_spin_splitting_meV": 0, "conduction_spin_splitting_coefficient_α_eV_Å": 0}, "ground_state": {"method": "r²SCAN", "program": "dft", "energy_above_hull_meV_per_atom": 5, "magnetic_order": "none"}, "notes_on_the_results": {"notes": ["Without the coupling, neither edge is a threefold level that lies clear of the other bands, so no split-off energy is given."]}, "run_times": {"this_property": ["r²SCAN+SOC single point with band energies (20 atoms, 45 k-points, with a search for the band edges over many further k-points): 15 s on 16 vCPUs (AMD EPYC)."]}}